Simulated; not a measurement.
{"formula": "BaGaSb", "space_group": "P3m1", "property": "lattice thermal conductivity", "of": {"temperature_K": 300}, "method": {"name": "the phonons' Boltzmann equation with three-phonon, four-phonon and isotope scattering, and wave-like tunnelling between branches, on forces from r²SCAN+rVV10", "program": "The DFT code, phono3py 4.13 and FourPhonon 1.3, with our own scripts for the force constants", "known_error": "In our test of r²SCAN near 300 K on 44 crystals that are bonded in three dimensions, it lay typically 13% above single crystals' measured values and 50% above polycrystals', and one in ten was off by a factor of 2."}, "notes": ["The crystal is taken as perfectly ordered, and any mixing of its elements on one kind of site, as in a solid solution, would usually lower the conductivity, and greatly if their masses differ widely.", "The conductivity is a mean over directions, for the perfect lattice as it is at 0 K, whether or not that survives to this temperature.", "The force constants were fitted to the forces in 128 randomly displaced supercells, with Born charges found by perturbation theory with r²SCAN.", "The strongest bonds set the cubic forces' share, which says little of a loosely held atom.", "The carriers' medians are weighted by the heat that each mode carries, and that of the free path needn't be the product of the other two. These medians follow whichever modes still carry the heat, so more scattering can raise them.", "Branches are counted from the lowest at each wavevector.", "The phonons' mesh has 6,137 wavevectors, and a listed mode's share of the heat is that of all its equivalent wavevectors together. The modes nearest Γ also stand for the longer waves that the mesh misses, so their shares, and those of the lowest frequencies, depend on the mesh.", "Tunnelling between branches is in the conductivity, and is left out of the shares of the heat and of the medians.", "The grains' walls are taken to scatter every phonon. The values by axis within one grain include tunnelling.", "Wavevectors q are in the reciprocal axes of the conventional cell.", "The values leave out spin–orbit coupling."], "caution": "The crystal's structure or ground state is in some doubt; see the notes after the results.", "structure": {"cell": {"a": 4.557, "c": 5.302}, "sites": [["Ba", "1a", 0, 0, 0], ["Ga", "1b", "1/3", "2/3", 0.3628], ["Sb", "1c", "2/3", "1/3", 0.5585]], "relaxed_in": "r²SCAN+rVV10", "starting_structure": "a calculated one from the Alexandria database"}, "values": {"conductivity_W_per_m_K": 6.0, "conductivity_by_axis_W_per_m_K": {"a": 6.3, "b": 6.3, "c": 5.4}, "isotopically_pure_conductivity_W_per_m_K": 6.0, "conductivity_in_100_nm_grains_W_per_m_K": 4.5, "conductivity_by_axis_within_one_100_nm_grain_W_per_m_K": {"a": 4.8, "b": 4.8, "c": 4.0}, "frequency_below_which_heat_is_carried_in_100_nm_grains_cm-1": {"50%": 59, "90%": 92}, "percent_of_heat_by_the_lowest_three_branches_in_100_nm_grains": 80, "lattice_thermal_diffusivity_mm2_per_s": 4.7, "isochoric_heat_capacity_MJ_per_m3_K": 1.27, "heat_carriers": {"median_free_path_nm": 22, "median_speed_km_per_s": 2.0, "median_lifetime_ps": 10, "percent_of_heat_capacity_that_carries_half_the_heat": 6.4}, "frequency_below_which_heat_is_carried_cm-1": {"50%": 54, "90%": 90}, "percent_of_heat_by_frequency_cm-1": {"0 to 10": 2, "10 to 20": 6, "20 to 30": 11, "30 to 40": 13, "40 to 50": 13, "50 to 60": 13, "60 to 70": 15, "70 to 80": 11, "80 to 90": 6, "90 to 100": 6, "over 100": 3}, "percent_of_heat_by_branch": {"1": 28, "2": 27, "3": 29, "4": 9, "5": 4, "6": 2, "7 to 9": 1}, "modes_that_carry_the_most_heat": [{"branch": 3, "at": "q = (1/19, 0, 0)", "equivalent_wavevectors": 6, "frequency_cm-1": 17, "speed_km_per_s": 4.0, "lifetime_ps": 32, "percent_of_heat": 0.7}, {"branch": 3, "at": "q = (1/19, 1/19, 1/17)", "equivalent_wavevectors": 12, "frequency_cm-1": 33, "speed_km_per_s": 3.9, "lifetime_ps": 22, "percent_of_heat": 0.6}, {"branch": 3, "at": "q = (1/19, 1/19, 0)", "equivalent_wavevectors": 6, "frequency_cm-1": 28, "speed_km_per_s": 3.5, "lifetime_ps": 49, "percent_of_heat": 0.6}, {"branch": 3, "at": "q = (1/19, 0, 1/17)", "equivalent_wavevectors": 6, "frequency_cm-1": 19, "speed_km_per_s": 3.3, "lifetime_ps": 50, "percent_of_heat": 0.6}, {"branch": 3, "at": "q = (2/19, 0, 1/17)", "equivalent_wavevectors": 6, "frequency_cm-1": 31, "speed_km_per_s": 3.1, "lifetime_ps": 61, "percent_of_heat": 0.5}, {"branch": 3, "at": "q = (0, 1/19, 1/17)", "equivalent_wavevectors": 6, "frequency_cm-1": 24, "speed_km_per_s": 4.1, "lifetime_ps": 28, "percent_of_heat": 0.5}, {"branch": 2, "at": "q = (1/19, 1/19, 2/17)", "equivalent_wavevectors": 12, "frequency_cm-1": 22, "speed_km_per_s": 3.1, "lifetime_ps": 32, "percent_of_heat": 0.5}, {"branch": 2, "at": "q = (0, 1/19, 1/17)", "equivalent_wavevectors": 6, "frequency_cm-1": 9, "speed_km_per_s": 1.6, "lifetime_ps": 170, "percent_of_heat": 0.5}], "heat_capacity_weighted_anharmonic_linewidth_percent_of_frequency": 1.3, "cubic_forces_at_classical_thermal_displacements_percent_of_harmonic": 19, "four_phonon_percent_of_heat_carrying_phonons_scattering": 8, "tunnelling_percent_of_conductivity": 1}, "ground_state": {"method": "r²SCAN+rVV10", "program": "dft", "energy_above_hull_meV_per_atom": 60, "magnetic_order": "none"}, "notes_on_the_results": {"notes": ["The conductivity would be 10% higher without four-phonon scattering, and 3% lower in the relaxation-time approximation.", "Our own correction for the longest sound waves, which phono3py's mesh samples poorly, gives 2% of the conductivity.", "By the fitted force constants, the lowest optical mode at Γ is 99 cm⁻¹, moving the atoms mostly perpendicular to c, with 56% of its kinetic energy on Ba and 39% on Sb; and the lowest mode of the waves that double the cell, at L, is 47 cm⁻¹, moving the atoms mostly perpendicular to c, with 47% of its kinetic energy on Ba, 31% on Sb and 22% on Ga. A mode can be low because its atoms are heavy, so these shares needn't show which atom is held most loosely.", "A separate calculation of its harmonic spectrum, by frozen waves, found no imaginary mode at its own wavevectors.", "The remaining notes are on the crystal's structure and ground state.", "In r²SCAN+rVV10, a gap as narrow as this crystal's is often half the real one, or less."]}, "run_times": {"this_property": ["Drawing of randomly displaced supercells: 1 s on 4 vCPUs (AMD EPYC).", "r²SCAN+rVV10 single point, 132 runs: from 9 s (18 atoms, 48 k-points) to 37 s (30 atoms, 64 k-points) on 16 vCPUs (AMD EPYC), summing to 37 min.", "r²SCAN DFPT permittivity and Born charges with their ground state (3 atoms, 448 k-points, further k-points of its own for the field's response): 67 s on 4 vCPUs (AMD EPYC).", "phono3py and FourPhonon, phonon Boltzmann transport with three-phonon scattering and randomly sampled four-phonon processes, after a fit of force constants to given forces (3 atoms, 6,137 three-phonon q-points): 8.0 min on 16 vCPUs (AMD EPYC).", "Together these used 12 vCPU-hours."]}}